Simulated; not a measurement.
{"formula": "SrLaCuGaO5", "space_group": "Cm", "property": "phonon spectrum", "method": {"name": "harmonic phonons by finite displacements in r²SCAN", "program": "The DFT code for the forces and phonopy 4.13 for the interpolation, with our own scripts for the force constants and sums", "known_error": "In our tests of r²SCAN on magnetic insulators, mostly with a U, the highest optical frequency at Γ, without any longitudinal shift, was typically 1% from the measured one and at worst 35% (17 crystals), and the entropy, which lacks the spins' part, up to 22% too low (4)."}, "notes": ["The force constants are from frozen waves at 6 distinct wavevectors, on a superlattice that is at least 10 Å across.", "The LO–TO splitting is from Born charges and ε∞ found by perturbation theory with PBEsol+U, on the crystal as relaxed in PBEsol+U, with a U of 7 eV on Cu, so the longitudinal modes and the highest frequency are less sure than the rest.", "The optical frequencies at Γ are without the shift of the longitudinal modes.", "The sums over the modes are given whether or not the crystal survives to each temperature, and leave out anharmonicity, thermal expansion and the spins' part.", "An instability between the calculated wavevectors could be missed, as could a weak one to a uniform strain.", "The Debye temperature is that of a Debye spectrum with the same mean frequency, and can lie far from the usual one, which rests on the sound waves.", "The dispersion's lines are in the reciprocal axes of the conventional cell, and run from Γ up to the wave that doubles the primitive cell. A point with * is interpolated, which is least sure for the lowest branches, and can make a real mode imaginary. At ζ = 0 the longitudinal modes have their shift for that direction.", "Wavevectors q are in the reciprocal axes of the conventional cell. After ≡ comes the shortest equivalent one.", "The remaining notes are on the crystal's structure and ground state.", "r²SCAN can choose the wrong magnetic order, or give one to a crystal that really has none."], "caution": "The crystal's structure or ground state is in some doubt; see the notes after the results.", "values": {"has_imaginary_modes": false, "highest_frequency_cm-1": 725, "optical_frequencies_at_gamma_cm-1": [89, 92, 100, 111, 124, 130, 131, 134, 135, 139, 139, 151, 151, 155, 162, 167, 172, 178, 183, 184, 210, 225, 228, 232, 239, 245, 249, 253, 263, 302, 310, 315, 319, 325, 326, 353, 361, 381, 437, 443, 465, 469, 559, 593, 603, 614, 630, 659, 665, 671, 690], "highest_longitudinal_frequency_at_gamma_cm-1": 721, "frequencies_at_zone_boundary_cm-1": {"q = (1/2, 1/2, 0)": [40, 64, 82, 89, 93, 97, 110, 113, 120, 123, 125, 132, 138, 147, 153, 155, 164, 168, 179, 183, 193, 197, 202, 224, 232, 236, 240, 245, 255, 262, 266, 270, 279, 281, 282, 303, 318, 347, 369, 382, 404, 440, 450, 476, 533, 533, 569, 602, 630, 636, 662, 670, 676, 696], "q = (1, 0, 0) ≡ (0, 1, 0)": [45, 55, 66, 66, 100, 100, 108, 119, 123, 124, 135, 138, 141, 145, 148, 151, 157, 161, 166, 169, 180, 188, 190, 206, 221, 226, 235, 245, 248, 258, 268, 273, 296, 308, 318, 324, 324, 346, 363, 380, 419, 441, 445, 465, 486, 554, 587, 614, 629, 630, 644, 670, 690, 725], "q = (1/2, 1/2, 1/2)": [64, 73, 89, 97, 98, 105, 108, 114, 121, 126, 134, 136, 138, 149, 152, 158, 162, 170, 181, 186, 186, 201, 203, 219, 233, 236, 251, 253, 255, 258, 268, 279, 285, 298, 304, 309, 325, 338, 366, 391, 415, 432, 452, 461, 535, 535, 559, 587, 625, 630, 660, 666, 676, 699], "q = (0, 0, 1/2)": [69, 71, 80, 85, 92, 96, 99, 103, 114, 124, 130, 139, 143, 149, 156, 159, 160, 180, 185, 188, 196, 197, 200, 221, 221, 240, 248, 255, 267, 271, 271, 289, 293, 298, 321, 323, 324, 354, 354, 393, 414, 432, 445, 460, 553, 563, 563, 605, 606, 611, 654, 656, 672, 702], "q = (1, 0, 1/2)": [72, 78, 79, 86, 92, 92, 99, 101, 110, 124, 124, 135, 137, 146, 158, 164, 167, 187, 187, 190, 195, 197, 199, 227, 230, 238, 248, 249, 263, 268, 279, 284, 291, 292, 320, 322, 325, 350, 363, 397, 407, 434, 441, 464, 547, 558, 581, 597, 606, 611, 649, 661, 673, 702]}, "dispersion_cm-1": {"(ζ, 0, 0)": {"ζ = 0": [0, 0, 0, 89, 92, 100, 112, 124, 130, 131, 134, 136, 139, 140, 151, 155, 156, 162, 172, 172, 181, 184, 188, 210, 225, 228, 232, 243, 245, 253, 263, 281, 303, 310, 315, 322, 326, 327, 353, 381, 401, 437, 458, 465, 469, 568, 603, 603, 614, 659, 665, 666, 679, 690], "ζ = 1/2*": [40, 65, 82, 89, 92, 97, 104, 118, 121, 125, 125, 129, 139, 149, 151, 155, 166, 167, 174, 184, 195, 198, 201, 223, 231, 239, 239, 244, 254, 262, 267, 270, 278, 281, 282, 304, 315, 357, 359, 383, 409, 430, 457, 474, 533, 533, 569, 602, 625, 647, 653, 674, 675, 696], "ζ = 1": [45, 55, 66, 66, 100, 100, 108, 119, 123, 124, 135, 138, 141, 145, 148, 151, 157, 161, 166, 169, 180, 188, 190, 206, 221, 226, 235, 245, 248, 258, 268, 273, 296, 308, 318, 324, 324, 346, 363, 380, 419, 441, 445, 465, 486, 554, 587, 614, 629, 630, 644, 670, 690, 725]}, "(0, ζ, 0)": {"ζ = 0": [0, 0, 0, 89, 92, 100, 111, 124, 130, 131, 134, 135, 139, 143, 151, 151, 155, 162, 167, 173, 178, 183, 210, 217, 225, 228, 232, 239, 245, 249, 256, 266, 302, 314, 316, 319, 325, 346, 361, 381, 423, 441, 443, 465, 483, 559, 593, 603, 614, 630, 659, 671, 690, 721], "ζ = 1/2*": [28, 31, 58, 78, 86, 98, 112, 123, 126, 130, 132, 137, 141, 145, 151, 153, 157, 161, 166, 174, 177, 185, 193, 213, 224, 228, 235, 240, 245, 256, 263, 268, 299, 311, 317, 321, 325, 346, 362, 381, 421, 441, 443, 465, 484, 556, 589, 614, 615, 630, 654, 670, 690, 723], "ζ = 1": [45, 55, 66, 66, 100, 100, 108, 119, 123, 124, 135, 138, 141, 145, 148, 151, 157, 161, 166, 169, 180, 188, 190, 206, 221, 226, 235, 245, 248, 258, 268, 273, 296, 308, 318, 324, 324, 346, 363, 380, 419, 441, 445, 465, 486, 554, 587, 614, 629, 630, 644, 670, 690, 725]}, "(0, 0, ζ)": {"ζ = 0": [0, 0, 0, 92, 97, 100, 112, 124, 131, 131, 134, 136, 139, 139, 151, 152, 155, 166, 172, 176, 181, 184, 186, 210, 227, 228, 235, 243, 245, 253, 263, 275, 302, 310, 315, 324, 326, 337, 353, 373, 412, 437, 448, 465, 469, 560, 601, 603, 625, 656, 659, 665, 682, 690], "ζ = 1/4*": [59, 60, 79, 91, 91, 104, 109, 111, 116, 130, 132, 135, 136, 153, 155, 158, 167, 167, 175, 182, 184, 197, 211, 226, 230, 233, 238, 240, 254, 256, 269, 274, 277, 304, 312, 320, 328, 339, 358, 381, 424, 425, 455, 459, 506, 560, 585, 611, 618, 632, 658, 661, 672, 698], "ζ = 1/2": [69, 71, 80, 85, 92, 96, 99, 103, 114, 124, 130, 139, 143, 149, 156, 159, 160, 180, 185, 188, 196, 197, 200, 221, 221, 240, 248, 255, 267, 271, 271, 289, 293, 298, 321, 323, 324, 354, 354, 393, 414, 432, 445, 460, 553, 563, 563, 605, 606, 611, 654, 656, 672, 702]}}, "density_of_states": {"bin_width_cm-1": 40, "percent_of_modes": [0, 5, 11, 14, 11, 8, 10, 7, 4, 4, 4, 4, 1, 2, 3, 4, 5, 2, 0]}, "mean_frequency_cm-1": 294, "mean_frequency_by_element_cm-1": {"Sr": 145, "La": 125, "Cu": 229, "Ga": 247, "O": 381}, "debye_temperature_of_the_mean_frequency_K": 565, "widest_gap_cm-1": 0, "zero_point_energy_meV_per_atom": 54.7, "vibrational_free_energy_meV_per_atom": {"50 K": 54, "100 K": 52, "200 K": 40, "298 K": 20, "600 K": -82, "1000 K": -273}, "vibrational_entropy_J_per_K_mol_atoms": {"50 K": 1.8, "100 K": 6.7, "200 K": 16.3, "298 K": 23.9, "600 K": 39.5, "1000 K": 51.8}, "isochoric_heat_capacity_J_per_K_mol_atoms": {"50 K": 4.1, "100 K": 10.3, "200 K": 17.3, "298 K": 20.5, "600 K": 23.6, "1000 K": 24.4}, "isochoric_specific_heat_at_298_K_J_per_g_K": 0.42, "mean_on_site_force_constant_N_per_m": {"Sr": 125, "La": 160, "Cu": 249, "Ga": 360, "O": 168}, "rms_displacement_along_one_axis_at_298_K_Å": {"Sr": 0.081, "La": 0.077, "Cu": 0.074, "Ga": 0.073, "O": 0.097}, "rms_displacement_along_one_axis_at_0_K_Å": {"Sr": 0.039, "La": 0.034, "Cu": 0.039, "Ga": 0.038, "O": 0.061}, "rms_displacement_by_axis_at_298_K_Å": {"Sr": {"a": 0.083, "b": 0.075, "c": 0.083}, "La": {"a": 0.079, "b": 0.073, "c": 0.081}, "Cu": {"a": 0.059, "b": 0.097, "c": 0.059}, "Ga": {"a": 0.077, "b": 0.064, "c": 0.078}, "O": {"a": 0.098, "b": 0.096, "c": 0.1}}}, "structure": {"cell": {"a": 7.674, "b": 16.535, "c": 5.326, "beta": 133.81}, "sites": [["Sr", "4b", 0, 0.1399, 0], ["La", "4b", 0.0341, 0.3531, 0.036], ["Cu", "4b", 0.0179, 0.2499, 0.5172], ["Ga", "2a", 0.0746, 0, 0.6159], ["Ga", "2a", 0.4412, 0, 0.475], ["O", "2a", 0.1321, 0, 0.0212], ["O", "2a", 0.3887, 0, 0.7805], ["O", "4b", 0.0595, 0.3998, 0.5238], ["O", "4b", 0.2655, 0.2452, 0.016], ["O", "4b", 0.2694, 0.2438, 0.5201], ["O", "4b", 0.444, 0.4015, 0.4168]], "relaxed_in": "r²SCAN", "starting_structure": "a calculated one from the Alexandria database"}, "ground_state": {"method": "r²SCAN", "program": "dft", "energy_above_hull_meV_per_atom": 10, "magnetic_order": "antiferromagnetic"}, "notes_on_the_results": {"notes": ["The zone's boundary is listed only where a wave doubles the cell. The softest mode there has 36% of its kinetic energy on La, 28% on O and 24% on Sr. O moves furthest.", "The spectrum has no gap wider than 6 cm⁻¹.", "The forces are those of its calculated antiferromagnetic order at 0 K.", "The remaining notes are on the crystal's structure and ground state.", "Without a U, the gap in r²SCAN of a compound with moments on an open d shell can be several times too narrow."]}, "run_times": {"this_property": ["r²SCAN single point, 254 runs (spin-polarised): from 41 s (18 atoms, 256 k-points) to 5.8 min (36 atoms, 128 k-points) on 16 vCPUs, summing to 13 h.", "PBEsol+U single point, 4 runs (18 atoms, spin-polarised): from 18 s (24 k-points, light settings) to 55 s (36 k-points) on 4 vCPUs (Intel Xeon), summing to 2.3 min.", "PBEsol+U single point (18 atoms, 147 k-points, spin-polarised): 36 s on 16 vCPUs (Intel Xeon).", "PBEsol+U search for the lowest filling of the orbitals, 2 runs (18 atoms, 9 k-points, spin-polarised, light settings): 23 to 40 s each on 4 vCPUs (Intel Xeon).", "PBEsol+U relaxation (18 atoms, 36 k-points, spin-polarised, 6 steps): 56 s on 16 vCPUs (Intel Xeon).", "PBEsol+U single point with band energies, 3 runs (18 atoms, 147 k-points, spin-polarised): from 45 s (bands at 80 k-points) to 66 s (bands at 30 k-points) on 16 vCPUs (Intel Xeon), summing to 2.9 min.", "PBEsol+U DFPT permittivity and Born charges with their ground state (18 atoms, 75 k-points, further k-points of its own for the field's response, spin-polarised): 5.0 min on 16 vCPUs (Intel Xeon).", "phonopy, phonon spectrum and thermal properties from given force constants (18 atoms): 9 s on 4 vCPUs (AMD EPYC).", "phonopy, phonon density of states from given force constants (18 atoms): 5 s on 4 vCPUs (AMD EPYC).", "phonopy, phonon dispersion from given force constants (18 atoms): 2 s on 4 vCPUs (AMD EPYC).", "Together these used 214 vCPU-hours."]}}